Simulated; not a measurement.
{"formula": "La2Ni4PdAs3", "space_group": "P-4m2", "property": "orbital make-up of the electronic states", "method": {"name": "r²SCAN, with Löwdin's projections of the states", "program": "our DFT code", "known_error": "In our tests on 61 crystals, our DFT code and VASP agreed within 0.05 eV on a centre and 1 point on a share nine times in ten, but another choice of orbitals often changes a share by 10 to 60% of itself, and typically moves a centre by 0.1 eV, or by 0.3 for an early metal's d and 0.7 for a metal's p."}, "notes": ["Our DFT code projects the states on free atoms' orbitals, made orthogonal by Löwdin's method, and our own script averages over energy, so counts and shares are approximate.", "A shell's centre is the mean energy of the middle 80% of its filled states, over all its element's atoms, and its marks are the means around their 10% and 90% points. Its count includes its share of the bonds, so a formally empty shell has one too.", "Energies are from the Fermi level, and states are counted down to −12 eV, or −17 for La 5d, As 4s and As 4p. A shell may have gaps between its marks, so its centre is a mean and needn't be a level. Weight in a distant band can pull a mark far out, and the centre too.", "Densities of states are of both spins, and are converged to about 5%, except beside narrow peaks and in dips. Those at the Fermi level are averaged over about 0.1 eV, so beside a steep edge they take in its tail.", "The rest of the states lies in shells that aren't named, such as most elements' outer s, or in no orbital, as between the atoms. Most metals' empty p shells aren't projected on, so their neighbours' counts and shares take in part of that weight.", "The d shell of La is wide enough to take in part of the neighbours' states, so its weight in the filled states and at the Fermi level can be too high.", "The f shell of La is empty in the free atom, so its count is mixed in from other states, and its weight in the filled states and at the Fermi level depends much on the projection."], "values": {"filled_shells": {"La 5d": {"electrons_per_atom": 2.3, "centre_eV": -2.9, "lower_mark_eV": null, "upper_mark_eV": -0.4}, "La 4f": {"electrons_per_atom": 0.2, "centre_eV": -1.97, "lower_mark_eV": -4.9, "upper_mark_eV": -0.2}, "Ni 3d": {"electrons_per_atom": 8.9, "centre_eV": -1.79, "lower_mark_eV": -3.6, "upper_mark_eV": -0.6}, "Pd 4d": {"electrons_per_atom": 9.3, "centre_eV": -3.07, "lower_mark_eV": -4.6, "upper_mark_eV": -0.8}, "As 4s": {"electrons_per_atom": 1.5, "centre_eV": -11.68, "lower_mark_eV": -12.1, "upper_mark_eV": -8.2}, "As 4p": {"electrons_per_atom": 3.8, "centre_eV": -4.03, "lower_mark_eV": -5.7, "upper_mark_eV": -1.2}}, "states_at_the_fermi_level_per_eV_per_atom": 0.65, "mean_states_per_eV_per_atom_in_ranges_from_the_fermi_level": {"−1.5 to 0 eV": 1.26, "−0.3 to 0 eV": 0.82, "0 to 0.3 eV": 0.49, "0 to 1.5 eV": 0.4}, "shares_at_the_fermi_level_percent": {"Ni 3d": 51, "As 4p": 18, "La 5d": 15, "Pd 4d": 6, "La 4f": 3, "As 4s": 1, "the rest": 6}, "states_at_the_fermi_level_per_eV_per_atom_of_its_element": {"La 5d": 0.5, "La 4f": 0.092, "Ni 3d": 0.82, "Pd 4d": 0.37, "As 4s": 0.021, "As 4p": 0.39}}, "structure": {"cell": {"a": 4.18, "c": 9.722}, "sites": [["La", "2g", 0, 0.5, 0.2485], ["Ni", "1a", 0, 0, 0], ["Ni", "1b", 0.5, 0.5, 0], ["Ni", "2g", 0, 0.5, 0.6326], ["Pd", "1c", 0.5, 0.5, 0.5], ["As", "1d", 0, 0, 0.5], ["As", "2g", 0, 0.5, 0.8742]], "relaxed_in": "r²SCAN", "starting_structure": "a calculated one from the Alexandria database"}, "ground_state": {"method": "r²SCAN", "program": "our DFT code", "energy_above_hull_meV_per_atom": 64, "magnetic_order": "none"}, "notes_on_the_results": {"notes": ["Part of La 5d lies far down, among the s bands, which pull its lower mark down to −8.6 eV, so that isn't given as a value.", "Within 1.5 eV of the Fermi level the density of states, per eV and atom and averaged over about 0.1 eV, is highest (2.61) at the lower end of that range. Within 1.5 eV of the Fermi level it is lowest (0.30) at +0.65 eV."]}, "run_times": {"this_property": ["Our DFT code, r²SCAN single point with density of states (10 atoms, 324 k-points, 1,792-point k-mesh for the density of states): 33 s on 16 vCPUs (AMD EPYC)."]}}